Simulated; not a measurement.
{"formula": "Ag5Te2Se", "space_group": "C2/c", "property": "band gap", "method": {"name": "HSE06, without phonons or spin–orbit coupling", "program": "dft", "known_error": "In our tests HSE06 closed several narrow gaps, of up to 0.3 eV, and an optical one of 0.75 eV. A zero can also be false where the real crystal has a lower symmetry."}, "notes": ["The calculation keeps the crystal's symmetry, so it could miss a gap that needs orbitals or charges to order, or atoms to pair."], "values": {"band_gap_eV": 0.0, "band_gap_with_spin_orbit_eV": null}, "structure": {"cell": {"a": 4.587, "b": 13.496, "c": 13.037, "beta": 92.46}, "sites": [["Ag", "4e", 0, 0.0345, 0.25], ["Ag", "8f", 0.137, 0.3221, 0.5712], ["Ag", "8f", 0.2444, 0.0361, 0.9536], ["Te", "8f", 0.2592, 0.1232, 0.6253], ["Se", "4e", 0, 0.6238, 0.25]], "relaxed_in": "r²SCAN+rVV10", "starting_structure": "a calculated one from the Alexandria database"}, "ground_state": {"method": "r²SCAN+rVV10", "program": "dft", "energy_above_hull_meV_per_atom": 97, "band_gap_eV": 0.0, "band_gap_with_spin_orbit_eV": 0.0, "magnetic_order": "none"}, "notes_on_the_results": {"notes": ["HSE06 with spin–orbit coupling wasn't run, since so plain a metal would have no gap with it either."]}, "run_times": {"this_property": ["HSE06 single point with band energies (16 atoms, 45 k-points, bands at 9 k-points): 68 s on 32 vCPUs (Intel Xeon).", "HSE06 single point (16 atoms, 45 k-points): 42 s on 32 vCPUs (Intel Xeon).", "Together these used 59 vCPU-minutes."]}}